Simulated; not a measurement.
{"formula": "Ti3NbN4", "space_group": "Pm-3m", "property": "plasma frequency and Fermi velocity", "method": {"name": "r²SCAN", "program": "The DFT code and BoltzTraP2 26.3.1", "known_error": "In our tests on 28 metals, its plasma frequencies missed the measured ones by 13% in the median and were mostly too high, most of all in the magnets Fe and FeSn, at 1.7 and 2.6 times the measured."}, "notes": ["BoltzTraP2 interpolated the bands from 240 irreducible k-points. The sums over the Fermi surface are at 300 K, without spin–orbit coupling. The plasma frequency is Drude's, unscreened. All electrons are taken to have one mean free path λ, which isn't calculated. Correlations that make electrons heavier are left out."], "values": {"plasma_frequency_eV": 8.3, "rms_fermi_velocity_1e5_m_per_s": 7.75, "resistivity_times_mean_free_path_1e-16_ohm_m2": 5.65}, "structure": {"cell": {"a": 4.285}, "sites": [["Ti", "3c", 0, 0.5, 0.5], ["Nb", "1a", 0, 0, 0], ["N", "1b", 0.5, 0.5, 0.5], ["N", "3d", 0.5, 0, 0]], "relaxed_in": "r²SCAN", "starting_structure": "an ordered model of a disordered alloy, made by putting other elements into a structure from the Materials Project or the Crystallography Open Database and relaxing it with the learned potential PET-OMat"}, "ground_state": {"method": "r²SCAN", "program": "dft", "energy_above_hull_meV_per_atom": 61, "magnetic_order": "none"}, "run_times": {"this_property": ["r²SCAN single point with band energies, 5 runs (8 atoms, 9×9×9 k-mesh): from 6 s (bands at 56 k-points) to 14 s (bands at 320 k-points) on 4 vCPUs (AMD EPYC), summing to 49 s.", "BoltzTraP2, band interpolation and Boltzmann transport, 3 runs (8 atoms, 8 bands): from 11 s (110 irreducible k-points) to 13 s (240 irreducible k-points) on 4 vCPUs (AMD EPYC), summing to 36 s.", "Together these used 5.7 vCPU-minutes."]}}